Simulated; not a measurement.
{"formula": "AgIn5S8", "space_group": "F-43m", "property": "point defect", "of": {"defect": "S vacancy", "site": ["S", "16e", 0.8676, 0.8676, 0.8676]}, "method": {"name": "HSE06 supercell at one k-point, with the atoms held where r²SCAN left them after a search in PBEsol, and corrected for its size", "program": "VASP 6.6.1, with our DFT code for the band gap and the permittivities, and pydefect 0.10.1 for the correction", "known_error": "Seven anion vacancies' levels were 0.5 eV from measured ones on average."}, "notes": ["A shallow level's depth isn't the hybrid's own, since the model takes its mass and permittivity from the study in r²SCAN.", "The remaining notes are on the crystal's structure and ground state.", "r²SCAN puts Cu's and Ag's filled d levels too high, so such a compound's gap is typically 0.6 to 1.1 eV too narrow, and can close."], "caution": "Some of these results are doubtful; see the notes after them.", "values": {"host_band_gap_eV": 0.95, "stable_charges": [2, 1, 0], "further_charges_may_be_stable": true, "transition_levels": [{"charges": "+2/+1", "above_valence_band_eV": 0.9, "below_conduction_band_eV": 0.05, "kind": "shallow donor"}, {"charges": "+1/0", "above_valence_band_eV": 0.94, "below_conduction_band_eV": 0.01, "kind": "shallow donor"}]}, "structure": {"cell": {"a": 10.882}, "sites": [["Ag", "4a", 0, 0, 0], ["In", "4c", 0.25, 0.25, 0.25], ["In", "16e", 0.6309, 0.6309, 0.6309], ["S", "16e", 0.3839, 0.3839, 0.3839], ["S", "16e", 0.8676, 0.8676, 0.8676]], "relaxed_in": "r²SCAN", "starting_structure": "a calculated one from the Materials Project"}, "ground_state": {"method": "r²SCAN", "program": "our DFT code", "energy_above_hull_meV_per_atom": 0, "magnetic_order": "none"}, "notes_on_the_results": {"notes": ["Charges from +2 to 0 were calculated, in a supercell of 56 atoms whose images lie 10.9 Å apart. There, at one mean-value k-point, away from Γ, VASP relaxed seven defect structures with PBEsol, and then, with r²SCAN, the best at each charge that the defect held. A relaxation stops, often at its first step in the second functional, once it is predicted to gain under 4 meV more in the first or 8 meV in the second, and that gain is counted. One that runs out of steps may have up to 50 meV left. The size correction (after Kumagai and Oba) uses a static permittivity of 12.8, from our DFT code's perturbation theory with r²SCAN. That functional gives this crystal a direct gap of only 0.51 eV, so the permittivity is a rough one, from a coarse k-mesh that avoids the points of high symmetry. Of two sites it is on the one that is lowest at a charge of +2, by 0.05 eV in PBEsol. Its other charges were started only there, and on another site its levels may differ.", "VASP then ran HSE06 on two of the defect's structures and on the perfect cell, with the atoms held. Those are the states that were stable in r²SCAN or might become so, and the hybrid hasn't tested any other charge. The valence-band top is the perfect cell's highest level, moved by r²SCAN's step from its k-point to the true top, and the gap of 0.9 eV is HSE06's by our DFT code.", "As the Fermi level rises through the gap, the defect's charge goes from +2 to +1, then 0. (+2/+1) is shallow: no deeper state of its electron was found, and a hydrogen-like model with a calculated band mass of 0.14 free-electron masses binds it by roughly 0.046 eV. (+1/0) is shallow: no deeper state of its electron was found, and a hydrogen-like model with a calculated band mass of 0.14 free-electron masses binds it by roughly 0.011 eV. No negative state was found to be stable in the gap.", "Counting from the valence-band top, the study from r²SCAN's energies, in the same gap, has (+2/+1) shallow, about 0.046 eV from the conduction-band bottom by a hydrogen-like model; (+1/0) shallow, about 0.011 eV from the conduction-band bottom by a hydrogen-like model.", "At a charge of +2, its nearest Ag (at first 2.50 Å away) moves about 0.65 Å outwards, and its 3 nearest In (at first 2.58 Å away) move about 0.35 Å outwards.", "No run was made at a negative charge, since the search stops where PBEsol shows no level of the defect's own for more electrons, so such a state isn't ruled out.", "The remaining notes are on the crystal's structure and ground state.", "Learned potentials relaxed some other structures of this formula and put them higher, and DFT didn't calculate them, so one may still be lower."]}, "run_times": {"this_property": ["Our DFT code, r²SCAN single point (14 atoms, 3×3×3 k-mesh): 5 s on 4 vCPUs (AMD EPYC 9R45).", "Our DFT code, HSE06 single point with band energies (14 atoms, 4×4×4 k-mesh, bands at 1 k-point): 77 s on 16 vCPUs (Intel Xeon).", "Our DFT code, HSE06 single point (14 atoms, 4×4×4 k-mesh): 43 s on 16 vCPUs (Intel Xeon).", "Our DFT code, r²SCAN single point with band energies (14 atoms, 4×4×4 k-mesh, bands at 4 k-points): 20 s on 4 vCPUs (Intel Xeon).", "Our DFT code, r²SCAN DFPT permittivity and Born charges with their ground state (14 atoms, 3×3×3 k-mesh): 5.4 min on 4 vCPUs (Intel Xeon).", "Our DFT code, r²SCAN DFPT Γ-point phonons with their ground state (14 atoms, 3×3×3 k-mesh): 10 min on 16 vCPUs (Intel Xeon).", "pydefect, finite-size charge corrections, 8 runs: 2 s each on 4 vCPUs, summing to 16 s.", "Its runs, timed or not, include those on the perfect crystal, and the semilocal search for the defect's structures."]}}